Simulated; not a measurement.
{"material": "amorphous Ca₀.₇Y₀.₃O₁.₁₅ on 4H-SiC", "family": "amorphous insulators on GaN and silicon carbide", "design": {"channel": "4H-SiC", "host": "Ca", "guest": "Y", "share": 0.3, "nitrogen": 0}, "what": "one cell of amorphous Ca₀.₇Y₀.₃O₁.₁₅", "formula": "Ca33Y14O54", "method": "Quenched from the melt with the learned potential PET-MAD, which also gave the vibrations, and relaxed with its cell in r²SCAN (our DFT code). The gap with vibrations is from one snapshot, so its difference from the gap at rest is noisy. A gap is at Γ. It passes over one filled level for every 20 anions, and up to as many empty ones that are spread over fewer than ten atoms. Our DFT code is version 0.2.0, and VASP is version 6.6.1, in our patched build r10. PET-MAD gives forces in two ways, as the gradient of its energy and by a quicker direct prediction, which needn't agree with it. This cell was quenched with the gradient, and the glasses in the method's own check against measurements with the direct forces. The optical permittivity is from r²SCAN in VASP.", "check_against_measurements": {"summary": "Barriers for holes were compared with 18 photoemission values from three groups, mostly of simple oxides on GaN. A change of insulator within one group's values was 0.63 eV off, against 1.03 eV for predicting no change, but among the metal oxides alone it was hardly better than predicting no change. Barriers for electrons failed the same check (1.6 eV off, no better than no change), and oxynitrides, the interface's own dipole and the other properties are unchecked.", "properties": {"barrier for holes": {"bar": "missed, with an error in a change of 0.63 eV, where 0.5 was allowed and predicting no change gives 1.03", "least_change_taken_as_resolved": "0.65 eV"}}, "failed": {"barrier for electrons": "an error in a change of 1.63 eV, against a bar of 0.50 and 1.60 for predicting no change"}}, "known_limit": "Against 12 measured cases on GaN and SiC, ten of this method's conduction edges were within about 0.8 eV, as often high as low. MgO's was about 3 eV too low, and that of an oxide of Al and Ti 1.5 eV too high. So a change in the barrier for electrons between insulators was no better than predicting none.", "caveats": ["By our own rule, a cell is partly crystallised if its cations' strongest Bragg peak is over half a perfect crystal's. Glassy ones have 0.15 to 0.4 of it, and some lie between.", "The hybrid's gaps of these glasses can miss those of real films by about 2 eV either way. Silica's is 9.9 eV against a measured 8.9 (Afanas'ev and Stesmans, 2000), and MgO's barriers on GaN are 2.3 eV for holes and 0.1 for electrons, against a measured 1.2 and 2.8 (Supardan and colleagues, 2019)."], "quench_ps": 14.1, "partly_crystallised": false, "density_g_cm3": 3.406, "optical_permittivity_zz": 3.35, "gap_ev": {"r2scan": 3.417, "hse06": 4.361, "dielectric_dependent_pbe0": 5.503, "dielectric_dependent_pbe0_with_vibrations": 5.351}, "cations": {"Ca": {"anions_around": 5.061, "median_bond_angstrom": 2.323}, "Y": {"anions_around": 5.286, "median_bond_angstrom": 2.238}}, "largest_force_left_ev_angstrom": 0.04, "structure_from_learned_potential": {"lattice_angstrom": [[11.876, 0.0, 0.0], [0.0, 11.876, 0.0], [0.0, 0.0, 11.876]], "sites_fractional": [["O", 0.187, 0.9736, 0.5956], ["O", 0.3648, 0.8908, 0.7726], ["O", 0.0509, 0.8949, 0.0858], ["O", 0.0834, 0.3237, 0.0211], ["Ca", 0.1484, 0.2528, 0.6524], ["O", 0.78, 0.5462, 0.255], ["O", 0.8748, 0.8277, 0.6058], ["O", 0.8557, 0.0574, 0.7437], ["O", 0.0513, 0.4042, 0.2498], ["Ca", 0.6068, 0.4005, 0.6132], ["Ca", 0.2101, 0.4134, 0.1374], ["O", 0.5482, 0.1894, 0.2135], ["O", 0.3178, 0.5463, 0.0751], ["Ca", 0.9997, 0.9673, 0.6531], ["Y", 0.7403, 0.5151, 0.0826], ["O", 0.7625, 0.3082, 0.7196], ["Ca", 0.2472, 0.6594, 0.9412], ["O", 0.5652, 0.3579, 0.3788], ["Y", 0.9001, 0.1646, 0.4077], ["Y", 0.1403, 0.3239, 0.3907], ["Ca", 0.054, 0.7215, 0.1383], ["Y", 0.9006, 0.3968, 0.64], ["Y", 0.7407, 0.411, 0.3594], ["Ca", 0.9789, 0.4487, 0.9222], ["O", 0.5966, 0.2027, 0.9328], ["Ca", 0.5227, 0.8473, 0.6804], ["Ca", 0.7604, 0.8994, 0.754], ["Y", 0.2422, 0.7974, 0.6601], ["O", 0.7668, 0.4705, 0.5273], ["O", 0.5723, 0.4541, 0.0974], ["Ca", 0.6863, 0.3641, 0.8784], ["O", 0.8123, 0.2637, 0.2734], ["O", 0.0168, 0.3406, 0.7692], ["Ca", 0.4695, 0.2334, 0.7828], ["Ca", 0.3583, 0.0795, 0.5696], ["O", 0.9283, 0.7696, 0.267], ["Ca", 0.1371, 0.5572, 0.6264], ["Ca", 0.9156, 0.1983, 0.8521], ["Ca", 0.9696, 0.9603, 0.9363], ["Y", 0.9675, 0.2794, 0.1556], ["O", 0.3104, 0.036, 0.9808], ["Ca", 0.3004, 0.7608, 0.3934], ["O", 0.2939, 0.1838, 0.7543], ["O", 0.8285, 0.3423, 0.0278], ["Ca", 0.5285, 0.9178, 0.2736], ["Ca", 0.2222, 0.0089, 0.8071], ["Ca", 0.9303, 0.9645, 0.2149], ["Ca", 0.3754, 0.3716, 0.4892], ["O", 0.3587, 0.2994, 0.0536], ["O", 0.9508, 0.987, 0.4413], ["O", 0.4718, 0.5125, 0.5552], ["O", 0.8433, 0.0559, 0.0591], ["O", 0.1946, 0.4069, 0.5455], ["O", 0.1576, 0.7089, 0.5164], ["O", 0.7796, 0.5438, 0.9045], ["O", 0.708, 0.7407, 0.4435], ["O", 0.6071, 0.8704, 0.8715], ["O", 0.5183, 0.4166, 0.7919], ["O", 0.7274, 0.9185, 0.2747], ["O", 0.4709, 0.7353, 0.3013], ["Ca", 0.462, 0.1311, 0.0504], ["Ca", 0.2243, 0.9378, 0.1295], ["O", 0.0529, 0.6233, 0.9674], ["O", 0.1723, 0.8726, 0.3114], ["Ca", 0.0222, 0.7999, 0.4295], ["O", 0.0412, 0.1533, 0.282], ["Y", 0.4315, 0.8795, 0.9467], ["Y", 0.4635, 0.3518, 0.212], ["Y", 0.658, 0.6891, 0.8856], ["O", 0.5176, 0.219, 0.5899], ["Y", 0.5693, 0.1657, 0.4033], ["Y", 0.7523, 0.7307, 0.2659], ["O", 0.4762, 0.6579, 0.9173], ["O", 0.4539, 0.0289, 0.4089], ["O", 0.6295, 0.6844, 0.7005], ["O", 0.2367, 0.1886, 0.4787], ["O", 0.0847, 0.8451, 0.7859], ["O", 0.9502, 0.5751, 0.6897], ["O", 0.0711, 0.101, 0.8617], ["Ca", 0.2102, 0.2119, 0.9399], ["Ca", 0.4565, 0.6685, 0.1227], ["O", 0.3061, 0.3734, 0.3067], ["O", 0.3134, 0.7924, 0.0587], ["Y", 0.7627, 0.9196, 0.4751], ["O", 0.9831, 0.2825, 0.5147], ["Ca", 0.5332, 0.6658, 0.4696], ["O", 0.7344, 0.1191, 0.4672], ["Ca", 0.4376, 0.456, 0.9622], ["Ca", 0.7044, 0.9088, 0.0401], ["Ca", 0.7136, 0.1927, 0.1008], ["Ca", 0.1512, 0.034, 0.4092], ["O", 0.651, 0.9586, 0.6132], ["O", 0.8395, 0.8068, 0.8981], ["O", 0.2544, 0.6318, 0.7529], ["O", 0.6801, 0.7027, 0.0879], ["Ca", 0.7032, 0.1364, 0.6555], ["Y", 0.9715, 0.7063, 0.8242], ["O", 0.3993, 0.7667, 0.5615], ["Ca", 0.4423, 0.5906, 0.7216], ["Ca", 0.7881, 0.6553, 0.5955], ["O", 0.5267, 0.9519, 0.0894]]}, "structure_after_r2scan": {"lattice_angstrom": [[11.595, 0.09, 0.103], [0.09, 12.278, -0.129], [0.103, -0.129, 11.754]], "sites_fractional": [["O", 0.1902, 0.9738, 0.593], ["O", 0.3609, 0.8912, 0.7744], ["O", 0.046, 0.8957, 0.0832], ["O", 0.0905, 0.3353, 0.027], ["Ca", 0.1506, 0.2577, 0.6538], ["O", 0.7665, 0.5453, 0.261], ["O", 0.8749, 0.8301, 0.5979], ["O", 0.8571, 0.0537, 0.7485], ["O", 0.0432, 0.401, 0.2604], ["Ca", 0.6075, 0.3993, 0.6119], ["Ca", 0.2091, 0.4223, 0.1466], ["O", 0.5502, 0.1911, 0.2085], ["O", 0.3153, 0.5522, 0.0834], ["Ca", 0.9977, 0.9643, 0.6461], ["Y", 0.7411, 0.5139, 0.0833], ["O", 0.7608, 0.3067, 0.7158], ["Ca", 0.2555, 0.6593, 0.9406], ["O", 0.5728, 0.3553, 0.3796], ["Y", 0.9008, 0.1612, 0.4067], ["Y", 0.1397, 0.3162, 0.3925], ["Ca", 0.0683, 0.7302, 0.1347], ["Y", 0.9022, 0.3994, 0.6434], ["Y", 0.7514, 0.409, 0.3615], ["Ca", 0.9844, 0.4511, 0.9245], ["O", 0.5996, 0.2005, 0.923], ["Ca", 0.5241, 0.841, 0.6818], ["Ca", 0.7609, 0.8989, 0.7563], ["Y", 0.2404, 0.8021, 0.6597], ["O", 0.7696, 0.4739, 0.53], ["O", 0.5771, 0.4435, 0.0882], ["Ca", 0.6833, 0.3638, 0.8807], ["O", 0.8126, 0.2566, 0.2736], ["O", 0.0142, 0.3379, 0.7741], ["Ca", 0.4671, 0.2404, 0.782], ["Ca", 0.3627, 0.082, 0.5723], ["O", 0.9286, 0.7648, 0.2625], ["Ca", 0.142, 0.5654, 0.6108], ["Ca", 0.9123, 0.2004, 0.8518], ["Ca", 0.9649, 0.9615, 0.934], ["Y", 0.9724, 0.2791, 0.1571], ["O", 0.3102, 0.0382, 0.9824], ["Ca", 0.3038, 0.7694, 0.392], ["O", 0.2917, 0.182, 0.7577], ["O", 0.8323, 0.338, 0.0274], ["Ca", 0.5243, 0.9171, 0.2743], ["Ca", 0.2182, 0.0146, 0.8084], ["Ca", 0.9195, 0.9558, 0.2152], ["Ca", 0.3777, 0.3698, 0.49], ["O", 0.3621, 0.3028, 0.0529], ["O", 0.951, 0.9873, 0.4333], ["O", 0.469, 0.5114, 0.5535], ["O", 0.8316, 0.0435, 0.0627], ["O", 0.191, 0.405, 0.5477], ["O", 0.158, 0.7162, 0.5105], ["O", 0.7787, 0.5366, 0.9036], ["O", 0.7064, 0.7432, 0.446], ["O", 0.6037, 0.8613, 0.8731], ["O", 0.5135, 0.4167, 0.791], ["O", 0.7237, 0.909, 0.2732], ["O", 0.4768, 0.7366, 0.3007], ["Ca", 0.4641, 0.1314, 0.0472], ["Ca", 0.218, 0.9448, 0.1284], ["O", 0.0574, 0.6261, 0.9682], ["O", 0.1752, 0.878, 0.3078], ["Ca", 0.0221, 0.8052, 0.423], ["O", 0.0523, 0.1601, 0.2843], ["Y", 0.4265, 0.8842, 0.9488], ["Y", 0.4694, 0.3496, 0.2099], ["Y", 0.6608, 0.6844, 0.8847], ["O", 0.5165, 0.2227, 0.5876], ["Y", 0.5732, 0.1683, 0.3991], ["Y", 0.7481, 0.7263, 0.2663], ["O", 0.4721, 0.6502, 0.9152], ["O", 0.4578, 0.0349, 0.4074], ["O", 0.6298, 0.6797, 0.6982], ["O", 0.2373, 0.1879, 0.4837], ["O", 0.0799, 0.8539, 0.7835], ["O", 0.9563, 0.5765, 0.6879], ["O", 0.0681, 0.1058, 0.885], ["Ca", 0.2114, 0.2143, 0.9468], ["Ca", 0.4568, 0.6721, 0.1214], ["O", 0.3074, 0.3687, 0.308], ["O", 0.3074, 0.7954, 0.0593], ["Y", 0.7575, 0.9187, 0.4748], ["O", 0.9772, 0.2803, 0.5158], ["Ca", 0.5345, 0.6591, 0.4679], ["O", 0.734, 0.1119, 0.4692], ["Ca", 0.4342, 0.4577, 0.9647], ["Ca", 0.7021, 0.9014, 0.0429], ["Ca", 0.717, 0.1905, 0.0961], ["Ca", 0.1566, 0.0359, 0.4083], ["O", 0.6466, 0.9602, 0.6199], ["O", 0.8376, 0.798, 0.8936], ["O", 0.2456, 0.6416, 0.7488], ["O", 0.6736, 0.6939, 0.0876], ["Ca", 0.7012, 0.1344, 0.6602], ["Y", 0.9828, 0.7065, 0.8231], ["O", 0.4018, 0.7646, 0.5603], ["Ca", 0.442, 0.5911, 0.7212], ["Ca", 0.7939, 0.6567, 0.591], ["O", 0.5231, 0.956, 0.0911]]}, "run_times": ["r²SCAN and HSE06 on the channel's crystal in our DFT code (8 atoms): 8 s on 16 vCPUs (Intel Xeon).", "melt and quench of the insulator on the channel with PET-MAD, 10 runs (281 atoms): 476 to 1,694 s each on 16 vCPUs (AMD EPYC, Intel Xeon).", "r²SCAN relaxation of the stack in our DFT code, 10 runs (377 atoms): 290 to 853 s each on 16 vCPUs (Intel Xeon).", "melt, quench and vibrations of the glass with PET-MAD, on its energy's gradient, 6 runs (101 atoms): 2,936 to 5,643 s each on 4 vCPUs (AMD EPYC, Intel Xeon).", "r²SCAN relaxation of the glass in our DFT code, 6 runs (101 atoms): 200 to 894 s each on 16 vCPUs (AMD EPYC, Intel Xeon).", "levels of the glass in our DFT code, once with HSE06 and twice with dielectric-dependent PBE0, 6 runs (101 atoms): 203 to 677 s each on 16 vCPUs (AMD EPYC, Intel Xeon)."]}